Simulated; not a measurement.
{"formula": "SrSn3O4", "space_group": "P-62c", "property": "relaxed structure and formation energy", "method": {"name": "r²SCAN", "program": "dft", "known_error": "On oxides and halides in our tests, it missed measured formation enthalpies by 0.07 eV per atom and volumes by 1% on average. Its competing phases and elements may have used any of our builds. Put on one zero, their energies agreed within 0.13 meV per atom in nine of ten, but about one magnetic run in fifty ended in another state."}, "notes": ["The values with spin–orbit coupling rest on a further run, with no atom moved. All the others leave it out.", "The hull is built from a list of measured and predicted phases of these elements, in the same method. Most of those were relaxed by a learned potential and then loosely by DFT, which in a few left the potential's cell as it was.", "A label such as O1 counts that element's sites, in the structure's order.", "The formation energy is relative to fcc Sr (ferromagnetic in r²SCAN, unlike the real metal; the moments lower that metal by about 8 meV per Sr atom), grey Sn and O₂ molecules.", "Our list of phases has no other structure of this formula, so none was compared.", "The gap in r²SCAN is typically 20 to 30% too narrow, by our tests."], "caution": "Some of these results are doubtful; see the notes after them.", "values": {"formation_energy_eV_per_atom": -1.829, "energy_above_hull_meV_per_atom": 72, "cohesive_energy_eV_per_atom": 4.7, "band_gap_eV": 2.0, "gap_is_direct": true, "least_direct_gap_eV": 2.0, "density_g_per_cm3": 5.8, "volume_Å3_per_atom": 18.18, "magnetic_order": "none", "formation_energy_with_spin_orbit_eV_per_atom": -1.822, "band_gap_with_spin_orbit_eV": 2.0, "least_direct_gap_with_spin_orbit_eV": 2.0, "dimensions_of_bonding": 3, "is_polar": false, "nearest_neighbours_Å": {"Sn–O": 2.07, "Sr–O": 2.76}, "neighbours": {"Sr": "8 O (6 at 2.76 and 2 at 2.99 Å)", "Sn": "3 O (2 at 2.07 and 1 at 2.11 Å) [SnO₃ trigonal pyramid]", "O1": "3 Sn at 2.11 Å and 2 Sr at 2.99 Å", "O2": "2 Sn at 2.07 Å (124° apart) and 2 Sr at 2.76 Å"}, "shortest_distances_of_other_pairs_Å": {"Sn–Sn": 3.65, "Sr–Sn": 3.65}, "lowest_mixture_of_other_formulas": [{"formula": "SrSnO3", "space_group": "Pnma", "share_of_atoms": 0.625, "formation_energy_eV_per_atom": -2.482, "structure_is_from": "the Materials Project"}, {"formula": "SnO2", "space_group": "P4_2/mnm", "share_of_atoms": 0.188, "formation_energy_eV_per_atom": -1.869, "structure_is_from": "the Materials Project"}, {"formula": "Sn", "share_of_atoms": 0.188}], "energy_above_that_mixture_meV_per_atom": 72}, "structure": {"cell": {"a": 7.501, "c": 5.97}, "sites": [["Sr", "2c", "1/3", "2/3", 0.25], ["Sn", "6h", 0.3423, 0.1632, 0.25], ["O", "2d", "2/3", "1/3", 0.25], ["O", "6g", 0.3898, 0, 0]], "relaxed_in": "r²SCAN", "before_relaxation": {"source": "a calculated one, made by putting other elements into a structure from the Materials Project or the Crystallography Open Database and relaxing it with the learned potential PET-OMat", "space_group": "P-62c", "cell": {"a": 7.548, "c": 6.029}, "sites": [["Sr", "2c", "1/3", "2/3", 0.25], ["Sn", "6h", 0.339, 0.1644, 0.25], ["O", "2d", "2/3", "1/3", 0.25], ["O", "6g", 0.3877, 0, 0]]}}, "notes_on_the_results": {"notes": ["A learned potential took the relaxation's first steps, and DFT finished it. Its relaxation looked for no distortion of lower symmetry, except any that an order of spins or orbitals brings. A separate calculation of its harmonic phonons, in the same method, gave an imaginary mode. That may mean that the crystal would distort at 0 K. These values are for the structure as given.", "Through its 8 O, Sr shares edges with 9 Sn, and corners with 8 Sr. Through its 3 O, Sn shares edges with 3 Sr, and corners with 4 Sn (Sn–O–Sn 120 to 124°).", "No moments survive from a start with parallel spins.", "The band gap is direct, at Γ."]}, "run_times": {"relaxation_and_ground_state": ["r²SCAN single point, 3 runs (16 atoms): from 12 s (36 k-points) to 22 s (175 k-points) on 4 vCPUs (AMD EPYC), summing to 53 s.", "r²SCAN relaxation (16 atoms, 36 k-points, 5 steps): 20 s on 4 vCPUs (AMD EPYC).", "r²SCAN single point with band energies, 2 runs (16 atoms, 36 k-points): 12 s (bands at 3 k-points) and 25 s (bands at 40 k-points) on 4 vCPUs (AMD EPYC).", "r²SCAN+SOC single point with band energies (16 atoms, 36 k-points, bands at 6 k-points): 21 s on 16 vCPUs (AMD EPYC).", "Together these used 13 vCPU-minutes."]}}